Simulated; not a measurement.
{"material": "amorphous Ti₀.₇Si₀.₃O₁.₂₂N₀.₅₂ on 4H-SiC", "family": "amorphous insulators on GaN and silicon carbide", "design": {"channel": "4H-SiC", "host": "Ti", "guest": "Si", "share": 0.3, "nitrogen": 0.3}, "what": "one cell of amorphous Ti₀.₇Si₀.₃O₁.₂₂N₀.₅₂", "formula": "Ti28N20O50Si12", "method": "Quenched from the melt with the learned potential PET-MAD, which also gave the vibrations, and relaxed with its cell in r²SCAN (our DFT code). The gap with vibrations is from one snapshot, so its difference from the gap at rest is noisy. A gap is at Γ. It passes over one filled level for every 20 anions, and up to as many empty ones that are spread over fewer than ten atoms. Our DFT code is version 0.2.0, and VASP is version 6.6.1, in our patched build r10. PET-MAD gives forces in two ways, as the gradient of its energy and by a quicker direct prediction, which needn't agree with it. This cell was quenched with the gradient, and the glasses in the method's own check against measurements with the direct forces. The optical permittivity is from r²SCAN in VASP.", "check_against_measurements": {"summary": "Barriers for holes were compared with 18 photoemission values from three groups, mostly of simple oxides on GaN. A change of insulator within one group's values was 0.63 eV off, against 1.03 eV for predicting no change, but among the metal oxides alone it was hardly better than predicting no change. Barriers for electrons failed the same check (1.6 eV off, no better than no change), and oxynitrides, the interface's own dipole and the other properties are unchecked.", "properties": {"barrier for holes": {"bar": "missed, with an error in a change of 0.63 eV, where 0.5 was allowed and predicting no change gives 1.03", "least_change_taken_as_resolved": "0.65 eV"}}, "failed": {"barrier for electrons": "an error in a change of 1.63 eV, against a bar of 0.50 and 1.60 for predicting no change"}}, "known_limit": "Against 12 measured cases on GaN and SiC, ten of this method's conduction edges were within about 0.8 eV, as often high as low. MgO's was about 3 eV too low, and that of an oxide of Al and Ti 1.5 eV too high. So a change in the barrier for electrons between insulators was no better than predicting none.", "caveats": ["By our own rule, a cell is partly crystallised if its cations' strongest Bragg peak is over half a perfect crystal's. Glassy ones have 0.15 to 0.4 of it, and some lie between.", "The hybrid's gaps of these glasses can miss those of real films by about 2 eV either way. Silica's is 9.9 eV against a measured 8.9 (Afanas'ev and Stesmans, 2000), and MgO's barriers on GaN are 2.3 eV for holes and 0.1 for electrons, against a measured 1.2 and 2.8 (Supardan and colleagues, 2019)."], "quench_ps": 13.8, "partly_crystallised": false, "density_g_cm3": 3.239, "optical_permittivity_zz": 4.955, "gap_ev": {"r2scan": 2.498, "hse06": 3.501, "dielectric_dependent_pbe0": 3.847, "dielectric_dependent_pbe0_with_vibrations": 3.717}, "cations": {"Si": {"anions_around": 4.0, "median_bond_angstrom": 1.667}, "Ti": {"anions_around": 5.107, "median_bond_angstrom": 1.948}}, "largest_force_left_ev_angstrom": 0.035, "structure_from_learned_potential": {"lattice_angstrom": [[11.231, 0.0, 0.0], [0.0, 11.231, 0.0], [0.0, 0.0, 11.231]], "sites_fractional": [["O", 0.4541, 0.2589, 0.3361], ["Si", 0.8436, 0.1972, 0.6075], ["O", 0.121, 0.9072, 0.7724], ["N", 0.1142, 0.0225, 0.2384], ["Si", 0.7346, 0.4489, 0.6424], ["O", 0.2836, 0.4161, 0.7465], ["Si", 0.7077, 0.6025, 0.0591], ["N", 0.3761, 0.0507, 0.4781], ["O", 0.9442, 0.3709, 0.0533], ["Ti", 0.1899, 0.8857, 0.147], ["O", 0.1911, 0.4846, 0.2242], ["Ti", 0.2202, 0.8419, 0.6563], ["O", 0.6788, 0.0631, 0.8108], ["Ti", 0.2669, 0.5686, 0.8324], ["O", 0.2371, 0.6485, 0.4077], ["O", 0.1381, 0.6168, 0.9297], ["O", 0.3205, 0.9744, 0.7155], ["Ti", 0.1167, 0.6326, 0.2996], ["Si", 0.7559, 0.069, 0.9293], ["O", 0.7811, 0.5807, 0.6872], ["O", 0.7002, 0.1699, 0.6029], ["Si", 0.5408, 0.4751, 0.4836], ["Ti", 0.5526, 0.1707, 0.2363], ["O", 0.4806, 0.3567, 0.5509], ["Ti", 0.9686, 0.9849, 0.7894], ["O", 0.0576, 0.0838, 0.8926], ["N", 0.8496, 0.3474, 0.6532], ["N", 0.6806, 0.001, 0.0377], ["Si", 0.1414, 0.3069, 0.4404], ["Ti", 0.7823, 0.3171, 0.076], ["O", 0.7835, 0.7233, 0.3905], ["N", 0.588, 0.6353, 0.9768], ["Ti", 0.794, 0.8708, 0.0678], ["N", 0.6566, 0.8321, 0.1734], ["O", 0.2458, 0.4379, 0.9768], ["Ti", 0.6484, 0.7279, 0.2923], ["O", 0.9439, 0.7797, 0.588], ["Ti", 0.1964, 0.2819, 0.7312], ["N", 0.9147, 0.0914, 0.69], ["Ti", 0.9922, 0.2468, 0.9403], ["O", 0.8187, 0.6969, 0.0371], ["Ti", 0.8127, 0.2219, 0.3293], ["Ti", 0.3674, 0.217, 0.4755], ["N", 0.9013, 0.1527, 0.2171], ["O", 0.0166, 0.5313, 0.6775], ["O", 0.8539, 0.9558, 0.9141], ["N", 0.6202, 0.4152, 0.7415], ["Ti", 0.2229, 0.995, 0.3973], ["Ti", 0.0072, 0.6864, 0.9957], ["O", 0.7215, 0.4638, 0.0057], ["N", 0.2936, 0.8846, 0.2979], ["O", 0.3161, 0.2294, 0.6295], ["O", 0.2527, 0.9672, 0.0187], ["Ti", 0.3521, 0.7647, 0.3996], ["O", 0.1173, 0.2309, 0.0571], ["O", 0.6688, 0.1393, 0.3367], ["O", 0.4849, 0.4815, 0.3523], ["N", 0.2615, 0.683, 0.7109], ["O", 0.0132, 0.5844, 0.1322], ["O", 0.442, 0.5481, 0.7939], ["N", 0.6954, 0.4659, 0.4902], ["O", 0.4652, 0.3533, 0.921], ["O", 0.5508, 0.9915, 0.635], ["Ti", 0.8016, 0.5179, 0.3524], ["O", 0.8885, 0.2022, 0.4701], ["O", 0.0624, 0.8234, 0.0499], ["Ti", 0.9215, 0.6592, 0.6988], ["Ti", 0.9914, 0.4353, 0.2106], ["Ti", 0.4315, 0.6856, 0.677], ["N", 0.091, 0.3201, 0.5789], ["O", 0.0352, 0.7717, 0.328], ["O", 0.3496, 0.6661, 0.9626], ["O", 0.4757, 0.8547, 0.0205], ["O", 0.4901, 0.0285, 0.1812], ["O", 0.2024, 0.173, 0.4092], ["Si", 0.9579, 0.0208, 0.2562], ["Ti", 0.921, 0.8138, 0.43], ["Ti", 0.5711, 0.4752, 0.8892], ["Ti", 0.359, 0.4056, 0.2715], ["O", 0.2694, 0.3754, 0.4199], ["N", 0.3144, 0.2623, 0.1633], ["O", 0.4929, 0.7736, 0.8016], ["O", 0.9431, 0.7228, 0.8416], ["N", 0.823, 0.3843, 0.2514], ["N", 0.2678, 0.1871, 0.8669], ["O", 0.3971, 0.508, 0.1453], ["O", 0.1601, 0.8988, 0.5144], ["N", 0.8221, 0.2027, 0.9556], ["Ti", 0.1617, 0.1973, 0.2024], ["Si", 0.6114, 0.107, 0.6953], ["Si", 0.9943, 0.3874, 0.6745], ["Ti", 0.2184, 0.0292, 0.8723], ["N", 0.3868, 0.8204, 0.5646], ["O", 0.5079, 0.1959, 0.7379], ["O", 0.216, 0.7092, 0.172], ["O", 0.897, 0.9173, 0.174], ["N", 0.0441, 0.3274, 0.8073], ["O", 0.6988, 0.5888, 0.2086], ["Si", 0.5643, 0.9335, 0.1037], ["Si", 0.4796, 0.7332, 0.9411], ["N", 0.9668, 0.5357, 0.351], ["O", 0.072, 0.3108, 0.3086], ["Si", 0.4149, 0.9674, 0.5981], ["Ti", 0.4549, 0.3448, 0.7177], ["Ti", 0.3164, 0.2956, 0.9937], ["Ti", 0.2614, 0.5695, 0.0887], ["O", 0.6342, 0.2601, 0.1297], ["O", 0.497, 0.5907, 0.5601], ["O", 0.4988, 0.7334, 0.3428], ["O", 0.9213, 0.9705, 0.391]]}, "structure_after_r2scan": {"lattice_angstrom": [[11.398, -0.333, 0.304], [-0.333, 11.302, 0.084], [0.304, 0.084, 10.991]], "sites_fractional": [["O", 0.4696, 0.2515, 0.3266], ["Si", 0.8501, 0.1985, 0.6145], ["O", 0.1253, 0.9216, 0.7638], ["N", 0.1177, 0.0171, 0.2463], ["Si", 0.7389, 0.4376, 0.6513], ["O", 0.2893, 0.4192, 0.7457], ["Si", 0.7041, 0.6072, 0.044], ["N", 0.3821, 0.0514, 0.4788], ["O", 0.9451, 0.3695, 0.0459], ["Ti", 0.19, 0.8898, 0.1459], ["O", 0.1428, 0.5086, 0.2065], ["Ti", 0.2301, 0.8368, 0.6641], ["O", 0.6706, 0.0525, 0.8217], ["Ti", 0.2727, 0.5663, 0.8375], ["O", 0.2144, 0.6503, 0.4217], ["O", 0.1372, 0.6179, 0.9365], ["O", 0.3338, 0.9694, 0.72], ["Ti", 0.1028, 0.6385, 0.3125], ["Si", 0.7541, 0.07, 0.9337], ["O", 0.7816, 0.5675, 0.7078], ["O", 0.7088, 0.1672, 0.612], ["Si", 0.5531, 0.4673, 0.495], ["Ti", 0.5722, 0.1608, 0.2351], ["O", 0.4811, 0.3468, 0.5552], ["Ti", 0.9745, 0.9907, 0.7938], ["O", 0.0617, 0.0875, 0.8967], ["N", 0.8553, 0.3462, 0.661], ["N", 0.6853, 0.0051, 0.0573], ["Si", 0.1525, 0.3119, 0.4379], ["Ti", 0.7748, 0.3325, 0.0634], ["O", 0.754, 0.7012, 0.3819], ["N", 0.5819, 0.6345, 0.9739], ["Ti", 0.7906, 0.8729, 0.0735], ["N", 0.6485, 0.8222, 0.1822], ["O", 0.2537, 0.4518, 0.986], ["Ti", 0.619, 0.7, 0.2885], ["O", 0.9245, 0.763, 0.5672], ["Ti", 0.194, 0.2907, 0.7306], ["N", 0.9195, 0.0966, 0.6973], ["Ti", 0.9918, 0.243, 0.9433], ["O", 0.8073, 0.7142, 0.0178], ["Ti", 0.8387, 0.2223, 0.3243], ["Ti", 0.3725, 0.2121, 0.4761], ["N", 0.9421, 0.15, 0.22], ["O", 0.0174, 0.5379, 0.6726], ["O", 0.8497, 0.9616, 0.9171], ["N", 0.6109, 0.4021, 0.7409], ["Ti", 0.2251, 0.9953, 0.3954], ["Ti", 0.0092, 0.6947, 0.9834], ["O", 0.722, 0.4727, 0.9849], ["N", 0.2947, 0.8932, 0.292], ["O", 0.3105, 0.2242, 0.6308], ["O", 0.2591, 0.9768, 0.0147], ["Ti", 0.3322, 0.77, 0.4002], ["O", 0.1243, 0.2426, 0.0533], ["O", 0.6945, 0.1394, 0.3247], ["O", 0.5209, 0.4785, 0.3534], ["N", 0.2701, 0.6836, 0.7171], ["O", 0.9586, 0.5903, 0.1131], ["O", 0.4423, 0.5593, 0.8001], ["N", 0.7042, 0.4577, 0.5003], ["O", 0.4529, 0.354, 0.9176], ["O", 0.5612, 0.9837, 0.624], ["Ti", 0.7901, 0.5156, 0.3481], ["O", 0.8968, 0.2055, 0.4727], ["O", 0.0683, 0.8277, 0.0471], ["Ti", 0.9187, 0.6558, 0.6943], ["Ti", 0.9816, 0.4535, 0.1907], ["Ti", 0.4422, 0.6884, 0.6731], ["N", 0.1005, 0.3319, 0.5795], ["O", 0.0284, 0.7788, 0.3206], ["O", 0.3498, 0.676, 0.9669], ["O", 0.4851, 0.8552, 0.0212], ["O", 0.4944, 0.0186, 0.1992], ["O", 0.2072, 0.177, 0.4141], ["Si", 0.9635, 0.0102, 0.2631], ["Ti", 0.8957, 0.7966, 0.412], ["Ti", 0.5601, 0.4786, 0.8825], ["Ti", 0.3906, 0.3955, 0.2749], ["O", 0.2843, 0.3835, 0.4079], ["N", 0.3022, 0.2699, 0.1735], ["O", 0.5045, 0.779, 0.7948], ["O", 0.9569, 0.7362, 0.8267], ["N", 0.8175, 0.3764, 0.2422], ["N", 0.2725, 0.1955, 0.8615], ["O", 0.3836, 0.5232, 0.1722], ["O", 0.1793, 0.8839, 0.513], ["N", 0.8215, 0.2055, 0.9557], ["Ti", 0.1392, 0.1995, 0.2105], ["Si", 0.6149, 0.0934, 0.6999], ["Si", 0.9989, 0.3933, 0.6752], ["Ti", 0.2251, 0.0358, 0.8669], ["N", 0.3926, 0.8181, 0.5613], ["O", 0.504, 0.1698, 0.739], ["O", 0.2101, 0.7174, 0.1786], ["O", 0.8971, 0.9125, 0.178], ["N", 0.0458, 0.3342, 0.8096], ["O", 0.6921, 0.5811, 0.193], ["Si", 0.5653, 0.9268, 0.1165], ["Si", 0.4853, 0.7362, 0.9386], ["N", 0.9485, 0.5443, 0.353], ["O", 0.0754, 0.3192, 0.317], ["Si", 0.4248, 0.9638, 0.5943], ["Ti", 0.4498, 0.3133, 0.7332], ["Ti", 0.2939, 0.2996, 0.0049], ["Ti", 0.2629, 0.5831, 0.0973], ["O", 0.6288, 0.2608, 0.113], ["O", 0.5122, 0.5872, 0.5634], ["O", 0.466, 0.7192, 0.3325], ["O", 0.9087, 0.9585, 0.3974]]}, "run_times": ["r²SCAN and HSE06 on the channel's crystal in our DFT code (8 atoms): 8 s on 16 vCPUs (Intel Xeon).", "melt and quench of the insulator on the channel with PET-MAD, 10 runs (288 atoms): 726 to 2,466 s each on 16 vCPUs (AMD EPYC, Intel Xeon).", "r²SCAN relaxation of the stack in our DFT code, 10 runs (384 atoms): 196 to 513 s each on 16 vCPUs (AMD EPYC, Intel Xeon).", "melt, quench and vibrations of the glass with PET-MAD, on its energy's gradient, 6 runs (110 atoms): 3,798 to 5,255 s each on 4 vCPUs (AMD EPYC, Intel Xeon).", "r²SCAN relaxation of the glass in our DFT code, 6 runs (110 atoms): 140 to 404 s each on 16 vCPUs (AMD EPYC, Intel Xeon).", "levels of the glass in our DFT code, once with HSE06 and twice with dielectric-dependent PBE0, 6 runs (110 atoms): 355 to 1,153 s each on 16 vCPUs (AMD EPYC, Intel Xeon)."]}